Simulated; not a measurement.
{"formula": "NbFePt6", "space_group": "P4/mmm", "property": "magnetocrystalline anisotropy and orbital moments", "method": {"name": "r²SCAN with spin–orbit coupling, in the projected form, by second variation, summed by tetrahedra", "program": "dft", "known_error": "On 20 ferromagnetic metals in our tests, given their measured structures and orders, it had the measured easy direction for 16 and the anisotropy constant within a factor of two for 10, but another order can reverse its sign. r²SCAN has no unique form for spins that can tilt. On 60 random magnets with small cells, in the DFT code but with smearing, older PAW data and coarser k-meshes, the spin–orbit part in its multicollinear form, which we trust less, differed from the projected form's by a median of 21%, and had the other sign for 6. In the projected form, second variation came within 10% of self-consistent runs for 56 of the 58 of those that had both."}, "notes": ["In the calculated order, spins are opposed in half of the Fe–Fe pairs at 3.94 Å and in all at 5.57 Å. The real crystal's pattern can be another.", "With so heavy an element, second variation can be a third off a self-consistent result.", "The anisotropy is for 0 K, and includes the dipolar energy. We haven't tested the orbital moments against measurements.", "An element's sites are numbered as they come in the structure.", "The remaining notes are on the crystal's structure and ground state.", "r²SCAN can give a metal moments that are too large, or that the real one lacks, and can choose the wrong order."], "caution": "The crystal's structure or ground state is in some doubt; see the notes after the results.", "structure": {"cell": {"a": 3.94, "c": 7.822}, "sites": [["Nb", "1a", 0, 0, 0], ["Fe", "1b", 0, 0, 0.5], ["Pt", "1c", 0.5, 0.5, 0], ["Pt", "1d", 0.5, 0.5, 0.5], ["Pt", "4i", 0, 0.5, 0.2498]], "relaxed_in": "r²SCAN", "starting_structure": "a calculated one from the Alexandria database"}, "values": {"anisotropy_constant_MJ_per_m3": 0.2, "anisotropy_energy_meV_per_magnetic_atom": 0.15, "easy_axis": "c", "hard_axis": "b", "direction_is_clear_of_the_k_point_error": true, "orbital_moments_μB": {"spins along c": {"Nb": 0.008, "Fe": 0.045, "Pt3": 0.013}, "spins along a": {"Nb": 0.001, "Fe": 0.048, "Pt3": 0.013}}}, "ground_state": {"method": "r²SCAN", "program": "dft", "energy_above_hull_meV_per_atom": 0, "magnetic_order": "antiferromagnetic"}, "notes_on_the_results": {"notes": ["Spin–orbit coupling is added to the collinear state by second variation. In r²SCAN the spin moments within atomic spheres are Fe ±3.58; Pt3 ±0.04 and 0.00 μB.", "The easiest direction is c. Spins along a cost 0.149 meV per magnetic atom more, and along b, the hardest, 0.537. The barrier between the first two is K = 0.196 MJ/m³, to within about 0.022 from the k-points and how they are summed. The order has less symmetry than the crystal, and this is for the domain whose spins are reversed by the shortest step along b and kept by that along a.", "In meV per magnetic atom, the energy along a less that along c is made of +0.167 from spin–orbit coupling in second variation with smearing, +0.002 from removing the smearing and −0.020 from the dipolar fields between the atoms (without a sample's shape). Half the change in each element's spin–orbit energy is Nb −0.020, Fe −0.007, Pt +0.154. That splits what two elements cause together equally between them, and would add up to the first part if second order were exact.", "Orbital moments are means over a site's atoms, projected on orthogonalised (Löwdin) atomic orbitals, in second variation, and positive where parallel to the atom's spin.", "The dipolar part is summed over the spin density of the run without spin–orbit coupling. It leaves out each atom's field on itself, taking an atom to be all the points that lie nearest to it.", "In its projected form, r²SCAN sees the spin density only along the direction that is being tested, so a tilt of the spins away from that direction has no exchange field.", "The finest k-mesh has 6,750 points. The directions' energies are summed on it by tetrahedra, which have no smearing but converge more slowly with the k-mesh. The density, the spin and orbital moments and the elements' shares have a Gaussian smearing of 0.1 eV. The PAW data and the cutoff, of 627 eV, are the defaults of the DFT code.", "The remaining notes are on the crystal's structure and ground state.", "In its magnetic order, a distortion strains the crystal by up to 0.2%, which is averaged out in the structure that is given."]}, "run_times": {"this_property": ["r²SCAN single point (16 atoms, 250 k-points, spin-polarised): 66 s on 8 vCPUs (Intel Xeon).", "NumPy and SciPy, dipolar sum over the spin density: 10 s on 8 vCPUs (Intel Xeon).", "r²SCAN single point with force-theorem magnetic anisotropy, continued from the converged state, 2 runs (16 atoms, 250 k-points, spin-polarised): 11 min (2,000-point k-mesh for the non-self-consistent bands) and 24 min (6,750-point k-mesh for the non-self-consistent bands) on 8 vCPUs (Intel Xeon).", "Together these used 4.8 vCPU-hours."]}}